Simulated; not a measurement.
{"formula": "C12H15ClO3", "space_group": "P2_1", "property": "orbital make-up of the electronic states", "method": {"name": "r²SCAN+rVV10, with Löwdin's projections of the states", "program": "our DFT code", "known_error": "In our tests on 61 crystals, our DFT code and VASP agreed within 0.05 eV on a centre and 1 point on a share nine times in ten, but another choice of orbitals often changes a share by 10 to 60% of itself, and typically moves a centre by 0.1 eV, or by 0.3 for an early metal's d and 0.7 for a metal's p."}, "notes": ["Our DFT code projects the states on free atoms' orbitals, made orthogonal by Löwdin's method, and our own script averages over energy, so counts and shares are approximate.", "A shell's centre is the mean energy of the middle 80% of its filled states, over all its element's atoms, and its marks are the means around their 10% and 90% points. Its count includes its share of the bonds, so a formally empty shell has one too.", "What a shell has below the lowest energy that is counted, as in the 2s bands of N, O and F, is left out, so its count can be short.", "Energies are from the valence-band top, and states are counted down to −12 eV. A shell may have gaps between its marks, so its centre is a mean and needn't be a level. Weight in a distant band can pull a mark far out, and the centre too.", "The shares of the highest filled and the lowest empty state are means over any states that are degenerate with them. Those within 0.3 eV can differ, since a flatter band nearby can outweigh that state.", "The rest of the states lies in shells that aren't named, such as most elements' outer s, or in no orbital, as between the atoms.", "The remaining notes are on the crystal's structure and ground state.", "In a crystal of molecules, the gap in r²SCAN+rVV10 was typically 35 to 45% narrower than by G₀W₀ in our tests."], "values": {"filled_shells": {"C 2p": {"electrons_per_atom": 2.8, "centre_eV": -4.33, "lower_mark_eV": -8.6, "upper_mark_eV": -1.1}, "H 1s": {"electrons_per_atom": 0.7, "centre_eV": -4.75, "lower_mark_eV": -9.6, "upper_mark_eV": -1.6}, "O 2p": {"electrons_per_atom": 4.6, "centre_eV": -3.66, "lower_mark_eV": -7.7, "upper_mark_eV": -0.5}, "Cl 3p": {"electrons_per_atom": 5.1, "centre_eV": -2.41, "lower_mark_eV": -5.9, "upper_mark_eV": -0.5}}, "shares_within_0.3_eV_of_the_valence_band_top_percent": {"O 2p": 42, "C 2p": 39, "Cl 3p": 10, "H 1s": 7, "the rest": 2}, "shares_within_0.3_eV_of_the_conduction_band_bottom_percent": {"C 2p": 56, "O 2p": 24, "H 1s": 12, "Cl 3p": 2, "the rest": 6}, "shares_of_the_highest_filled_state_percent": {"O 2p": 50, "C 2p": 36, "H 1s": 7, "Cl 3p": 4, "the rest": 3}, "shares_of_the_lowest_empty_state_percent": {"C 2p": 55, "O 2p": 23, "H 1s": 16, "the rest": 7}}, "structure": {"cell": {"a": 6.279, "b": 9.375, "c": 8.829, "beta": 90.4}, "sites": [["C", "2a", 0.0008, 0, 0.3774], ["C", "2a", 0.0572, 0.1475, 0.314], ["C", "2a", 0.1022, 0.145, 0.1437], ["C", "2a", 0.1704, 0.0611, 0.8275], ["C", "2a", 0.1849, 0.899, 0.3867], ["C", "2a", 0.2516, 0.2059, 0.3982], ["C", "2a", 0.2885, 0.9082, 0.0569], ["C", "2a", 0.304, 0.0635, 0.107], ["C", "2a", 0.3361, 0.0216, 0.9444], ["C", "2a", 0.3977, 0.9585, 0.4314], ["C", "2a", 0.4435, 0.1092, 0.3705], ["C", "2a", 0.4951, 0.1079, 0.2011], ["H", "2a", 0.0339, 0.6002, 0.9185], ["H", "2a", 0.042, 0.221, 0.7277], ["H", "2a", 0.0514, 0.5133, 0.5046], ["H", "2a", 0.0782, 0.7184, 0.668], ["H", "2a", 0.1296, 0.4492, 0.6847], ["H", "2a", 0.1207, 0.2556, 0.1065], ["H", "2a", 0.133, 0.8584, 0.0485], ["H", "2a", 0.2195, 0.2123, 0.5195], ["H", "2a", 0.2851, 0.3138, 0.3581], ["H", "2a", 0.4173, 0.8377, 0.0901], ["H", "2a", 0.3715, 0.5366, 0.822], ["H", "2a", 0.3969, 0.9632, 0.5559], ["H", "2a", 0.4181, 0.6505, 0.5675], ["H", "2a", 0.4556, 0.7156, 0.8324], ["H", "2a", 0.4801, 0.3813, 0.6003], ["O", "2a", 0.0564, 0.9742, 0.7651], ["O", "2a", 0.1622, 0.7699, 0.3662], ["O", "2a", 0.1636, 0.2, 0.8007], ["Cl", "2a", 0.407, 0.5296, 0.1382]], "relaxed_in": "r²SCAN+rVV10", "starting_structure": "a measured one from the Crystallography Open Database"}, "ground_state": {"method": "r²SCAN+rVV10", "program": "our DFT code", "energy_above_hull_meV_per_atom": 169, "magnetic_order": "none"}, "notes_on_the_results": {"notes": ["The remaining notes are on the crystal's structure and ground state.", "Its volume ends 7% smaller than in the measured structure from which it began. The calculation leaves out thermal and zero-point expansion."]}, "run_times": {"this_property": ["Our DFT code, r²SCAN+rVV10 single point with density of states (62 atoms, 36 k-points, 378-point k-mesh for the density of states): 4.0 min on 16 vCPUs (Intel Xeon)."]}}